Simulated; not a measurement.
{"property": "how strain changes a point defect's energies", "host": "zinc-blende ZnTe", "formula": "ZnTe", "defect": "Fe on a site of Zn", "symbol": "Fe_Zn", "method": "Plane-wave PAW DFT, in a supercell of 256 sites with one k-point away from Γ, Gaussian smearing of 0.01 eV and no symmetry, at 0 K and without vibrations, dispersion or spin–orbit coupling. Each charge starts from its own lowest site, structure and spin, which a search of many sites, rebonded shapes and random moves had found in r²SCAN and HSE06, without strain. HSE06 relaxed the atoms to 0.005 eV/Å without strain, and to 0.01 at each strain of the series. DD-r²SCAN and r²SCAN each moved the atoms again, without strain. Each method has its own lattice and elastic constants, and its cutoff's middle is 390 eV in HSE06, 570 eV in DD-r²SCAN and 570 eV in r²SCAN. DD-r²SCAN is a dielectric-dependent global hybrid on r²SCAN, whose 12.7% of exact exchange is the inverse of r²SCAN's optical permittivity. G₀W₀ gives only the slope of the host's gap, on r²SCAN's orbitals and lattice and among 6×6×6 k-points. Each relaxed cell was searched for lower electronic states, with an open shell's net spin held. A strained one starts from the unstrained structure and magnetic order, so another form may come lower under strain. Dipoles come from the stress less the perfect supercell's, averaged over the defect's own symmetry. Charged formation energies have Kumagai and Oba's correction, with r²SCAN's static permittivity and its slope in the strain. Their dipoles take the band edge's own slope, in place of the program's estimated offset.", "known_error": "Against measurements, and as a share of their mean size, HSE06 missed the volumes of 12 dopants in Si, Ge, GaAs and diamond by 20% on average, the pressure shifts of 16 levels in Si, Ge, GaAs and InP by 19%, and the traceless dipoles of 6 defects in Si and diamond by 26%, with every clear sign right. Most of those levels' shifts are largely the band's own. No other host was checked, and so no oxide or nitride.", "definitions": "Strain and stress are positive in tension. The conventional cell's a lies along x and its b in the plane of x and y, and tensors are listed as xx, yy, zz, yz, xz and xy. The elastic dipole is minus the formation energy's slope in the strain, with the atoms' chemical potentials fixed. The relaxation volume is that energy's slope in the pressure, where 1 Å³ is 6.24 meV/GPa. It's the crystal's change of volume at a fixed number of sites. An atom's listed neighbours are only its nearest, and may leave out bonds that are over about a tenth longer. A charged defect's values depend on where its electrons go, and have the Fermi level tied to the valence band's top unless they name the conduction band. Where a strain splits either edge, dipoles and slopes take its mean, while the series takes the highest valence state and the lowest conduction one. Under biaxial strain the crystal is a film on the named plane with a free face, and under uniaxial stress a bar along the named direction with free sides, both by linear elasticity.", "notes": ["At some strains the program doubted the state or energy of the charge 0 (changed_orbitals)."], "host_crystal": {"space_group": "F-43m", "gap_under_pressure_meV_per_GPa": {"G₀W₀": 112.7}}, "states": [{"charge": 0, "net_spin_μB": 4}, {"charge": -1, "net_spin_μB": 3}], "levels": [{"transition": "(0/-1)"}], "agreement_of_the_methods": "Each of the defect's volumes and slopes has 3 methods. Of the 6 that aren't close to zero, they agree on every sign, and their range is a median 17% of the largest size. They agree on the order of the charges' volumes.", "run_times": ["HSE06 relaxation and search for lower states of the perfect supercell, in the DFT code (256 atoms): 110 s on one H100.", "HSE06 relaxation and search for lower states, in the DFT code, 2 runs (256 atoms): 169 to 330 s each on one H100.", "HSE06 relaxations and searches for lower states under strain of the perfect supercell, in the DFT code, 3 runs (256 atoms): 215 to 430 s each on one H100.", "HSE06 relaxations and searches for lower states under strain, in the DFT code, 2 runs (256 atoms): 1,093 to 2,797 s each on one H100.", "DD-r²SCAN relaxation and search for lower states of the perfect supercell, in the DFT code (256 atoms): 215 s on one H200.", "DD-r²SCAN relaxation and search for lower states, in the DFT code, 2 runs (256 atoms): 299 to 547 s each on one H100.", "r²SCAN relaxation and search for lower states of the perfect supercell, in the DFT code (256 atoms): 479 s on 32 vCPUs (AMD EPYC).", "r²SCAN relaxation and search for lower states, in the DFT code, 2 runs (256 atoms): 2,423 to 3,544 s each on 32 vCPUs (AMD EPYC 9755, Intel Xeon 6975P-C)."]}